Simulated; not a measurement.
{"formula": "Mn3Sb4(N2H4)2(OH)2S8", "space_group": "P-1", "property": "band gap and magnetic moments under pressure", "method": {"name": "r²SCAN+rVV10, from cells of slightly less and more volume with the shape and atoms relaxed, at 0 K", "program": "dft", "known_error": "In our tests of r²SCAN on nine mostly stiff crystals without moments, the gap's dE/d ln V was on average 1.0 eV from the measured one and its dE/dP 7 meV per GPa, though a soft crystal's error per GPa can be many times that, and those tests say nothing of a magnet's slopes."}, "notes": ["Its molecules, chains or layers are only weakly bound to one another, so the modulus, and any slope per GPa, is rough.", "The slopes leave out spin–orbit coupling, which can change them.", "The remaining notes are on the crystal's structure and ground state.", "Without a U, the gap in r²SCAN+rVV10 of a compound with moments on an open d shell can be several times too narrow.", "r²SCAN+rVV10 can choose the wrong magnetic order, or give one to a crystal that really has none."], "structure": {"cell": {"a": 6.058, "b": 6.287, "c": 12.287, "alpha": 80.98, "beta": 90.21, "gamma": 82.8}, "sites": [["Mn", "1a", 0, 0, 0], ["Mn", "2i", 0.0584, 0.4711, 0.1297], ["Sb", "2i", 0.1604, 0.2267, 0.4603], ["Sb", "2i", 0.3616, 0.7349, 0.3012], ["O", "2i", 0.1343, 0.2992, 0.9957], ["N", "2i", 0.1995, 0.9309, 0.8525], ["N", "2i", 0.2423, 0.7044, 0.8408], ["H", "2i", 0.1139, 0.0085, 0.7827], ["H", "2i", 0.3142, 0.6947, 0.7661], ["H", "2i", 0.2916, 0.2787, 0.9777], ["H", "2i", 0.3476, 0.9939, 0.8523], ["H", "2i", 0.3606, 0.6325, 0.899], ["S", "2i", 0.0094, 0.3798, 0.6865], ["S", "2i", 0.2325, 0.8236, 0.5526], ["S", "2i", 0.2702, 0.1354, 0.2717], ["S", "2i", 0.3565, 0.7327, 0.1016]], "relaxed_in": "r²SCAN+rVV10", "starting_structure": "a calculated one from the Materials Cloud three-dimensional crystals database, as copied in the data set Massive Atomic Diversity"}, "values": {"gap_slope_with_pressure_meV_per_GPa": -158, "gap_slope_with_log_volume_eV": 4.59, "least_direct_gap_slope_with_log_volume_eV": 4.28, "log_moment_slope_with_log_volume": 0.04, "hydrostatic_bulk_modulus_GPa": 29.0}, "ground_state": {"method": "r²SCAN+rVV10", "program": "dft", "energy_above_hull_meV_per_atom": 72, "band_gap_eV": 1.14, "band_gap_with_spin_orbit_eV": 1.12, "magnetic_order": "antiferromagnetic"}, "notes_on_the_results": {"notes": ["With 2% less and more volume (steps of 0.02 in ln V), and the shape and atoms relaxed, in the same magnetic order, the pressure changes by +0.62 and −0.54 GPa, which is a bulk modulus of 29.0 GPa. Each 1% of volume changes a by 0.51%, b by 0.18% and c by 0.28%, and the angles too.", "The r²SCAN+rVV10 gap changes by −89 meV when squeezed and by +94 meV when stretched, so dE/d ln V is 4.59 eV and dE/dP is −158.0 meV per GPa.", "The least direct gap changes by −83 meV when squeezed and by +88 meV when stretched, so its dE/d ln V is 4.28 eV and its dE/dP is −147.6 meV per GPa.", "The integral of the spin density's size, which is 0.47 μB per atom, changes by −0.09% when squeezed and by +0.08% when stretched, so d ln m/d ln V is 0.04."]}, "run_times": {"this_property": ["r²SCAN+rVV10 relaxation in a fixed cell, 9 runs (62 atoms, 54 k-points, spin-polarised): from 2.9 min (9 steps) to 9.1 min (8 steps) on 16 vCPUs, summing to 58 min.", "r²SCAN+rVV10 single point with band energies, 3 runs (62 atoms, 54 k-points, bands at 24 k-points, spin-polarised): 74 s to 2.0 min each on 16 vCPUs (Intel Xeon), summing to 5.0 min.", "Together these used 17 vCPU-hours."]}}